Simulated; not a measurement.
{"formula": "MnTiSnO6", "space_group": "P4_2nm", "property": "Mössbauer parameters", "of": {"nucleus": "119Sn"}, "method": {"name": "r²SCAN", "program": "dft", "known_error": "In our tests its isomer shifts missed 27 measured ones by 0.12 mm/s on average, and its splittings were typically a quarter off, and too large for tin(II)."}, "notes": ["Those differ slightly, which adds to the error of any difference between the runs, and can by itself fail a check.", "The parameters are for atoms at rest. Velocities are for the γ ray of 23.87 keV. They are calculated without the U, on the structure and in the magnetic order that r²SCAN+U gave. The splitting has the sign of eQVzz, for the excited level's tabulated quadrupole moment Q of −132 mb (Stone, IAEA, INDC(NDS)-0833, 2021).", "The hyperfine field rests on the calculated magnetic order, leaves out its orbital and dipolar parts, and isn't given as a value. At Sb in Pd₂MnSb it was 15% too large (Phys. Rev. C 13, OSTI 7362589).", "The isomer shift is against CaSnO₃ or SnO₂, from the density at the nucleus by a straight line that is fitted to the measured shifts of 27 sites. How well it ranks similar crystals hasn't been tested.", "Spin–orbit coupling is left out, which can move the gradients at and beside Sn. In our tests it moved some heavy elements' by next to nothing, and Bi's in Bi₂Se₃ by over half.", "The gradients are those of the magnetic state, whose order, uneven filling of the orbitals or slight distortion can give a site a gradient or an asymmetry that the structure's symmetry forbids.", "The remaining notes are on the crystal's structure and ground state.", "In our tests on oxides, the gap in r²SCAN with a U missed measured ones by 0.5 eV on average, and was about as often too wide as too narrow.", "r²SCAN+U can choose the wrong magnetic order, or give one to a crystal that really has none."], "values": {"sites": {"Sn": {"isomer_shift_mm_per_s": 0.09, "quadrupole_splitting_mm_per_s": 0.4, "Vzz_1e21_V_per_m2": -4.48, "asymmetry": 0.74, "Vzz_axis": "along c", "contact_hyperfine_field_T": null}}}, "structure": {"cell": {"a": 4.589, "c": 9.057}, "sites": [["Mn", "2a", 0, 0, 0], ["Ti", "2a", 0, 0, 0.333], ["Sn", "2a", 0, 0, 0.6662], ["O", "4c", 0.1846, 0.1846, 0.1633], ["O", "4c", 0.1959, 0.1959, 0.8431], ["O", "4c", 0.2052, 0.2052, 0.4931]], "relaxed_in": "r²SCAN+U (U = 1.7 eV on Mn and 1.4 eV on Ti)", "starting_structure": "a calculated one from the Alexandria database"}, "ground_state": {"method": "r²SCAN+U", "program": "dft", "energy_above_hull_meV_per_atom": 44, "magnetic_order": "antiferromagnetic"}, "notes_on_the_results": {"notes": ["At Sn the calculation gives a contact hyperfine field of size 14.3 T.", "By Löwdin's projections, Sn's valence shell holds 0.81 s and 1.46 p electrons, of which the p orbital along the axis of Vzz holds 0.50 electrons, and the two across it 0.48 each on average. These counts move charge from anions to cations, so they compare only between sites with like neighbours, and to about 0.03 electron. In our tests an imbalance of under 0.2 electron followed the gradient poorly. In a few test crystals an s electron was worth about +3.6 mm/s of shift, and a p electron −0.4."]}, "run_times": {"this_property": ["r²SCAN single point (36 atoms, 32 k-points, spin-polarised): 30 s on 4 vCPUs (AMD EPYC).", "r²SCAN single point (36 atoms, 100 k-points, spin-polarised): 25 s on 16 vCPUs (AMD EPYC).", "r²SCAN single point with electric field gradients (36 atoms, 100 k-points, spin-polarised): 27 s on 16 vCPUs (AMD EPYC).", "r²SCAN single point (36 atoms, 100 k-points, spin-polarised): 48 s on 16 vCPUs (AMD EPYC).", "Together these used 29 vCPU-minutes."]}}